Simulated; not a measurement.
{"formula": "TaVB4", "space_group": "P6/mmm", "property": "orbital make-up of the electronic states", "method": {"name": "r²SCAN, with Löwdin's projections of the states", "program": "our DFT code", "known_error": "In our tests on 61 crystals, our DFT code and VASP agreed within 0.05 eV on a centre and 1 point on a share nine times in ten, but another choice of orbitals often changes a share by 10 to 60% of itself, and typically moves a centre by 0.1 eV, or by 0.3 for an early metal's d and 0.7 for a metal's p."}, "notes": ["Our DFT code projects the states on free atoms' orbitals, made orthogonal by Löwdin's method, and our own script averages over energy, so counts and shares are approximate.", "A shell's centre is the mean energy of the middle 80% of its filled states, over all its element's atoms, and its marks are the means around their 10% and 90% points. Its count includes its share of the bonds, so a formally empty shell has one too.", "Energies are from the Fermi level, and states are counted down to −17 eV. A shell may have gaps between its marks, so its centre is a mean and needn't be a level. Weight in a distant band can pull a mark far out, and the centre too.", "Densities of states are of both spins, and are converged to about 5%, except beside narrow peaks and in dips. Those at the Fermi level are averaged over about 0.1 eV, so beside a steep edge they take in its tail.", "The rest of the states lies in shells that aren't named, such as most elements' outer s, or in no orbital, as between the atoms. Most metals' empty p shells aren't projected on, so their neighbours' counts and shares take in part of that weight.", "These states are calculated without spin–orbit coupling, which would split Ta 5d."], "caution": "The crystal's structure or ground state is in some doubt; see the notes after the results.", "structure": {"cell": {"a": 3.044, "c": 6.346}, "sites": [["Ta", "1a", 0, 0, 0], ["V", "1b", 0, 0, 0.5], ["B", "4h", "1/3", "2/3", 0.2622]], "relaxed_in": "r²SCAN", "starting_structure": "a calculated one from the Materials Project"}, "values": {"filled_shells": {"Ta 5d": {"electrons_per_atom": 3.9, "centre_eV": -5.02, "lower_mark_eV": -10.7, "upper_mark_eV": -1.1}, "V 3d": {"electrons_per_atom": 3.9, "centre_eV": -3.26, "lower_mark_eV": -7.8, "upper_mark_eV": -0.4}, "B 2p": {"electrons_per_atom": 2.6, "centre_eV": -6.46, "lower_mark_eV": -11.3, "upper_mark_eV": -3.4}}, "states_at_the_fermi_level_per_eV_per_atom": 0.36, "mean_states_per_eV_per_atom_in_ranges_from_the_fermi_level": {"−1.5 to 0 eV": 0.23, "−0.3 to 0 eV": 0.34, "0 to 0.3 eV": 0.33, "0 to 1.5 eV": 0.52}, "shares_at_the_fermi_level_percent": {"V 3d": 57, "Ta 5d": 22, "B 2p": 18, "the rest": 3}, "states_at_the_fermi_level_per_eV_per_atom_of_its_element": {"Ta 5d": 0.47, "V 3d": 1.22, "B 2p": 0.096}}, "ground_state": {"method": "r²SCAN", "program": "our DFT code", "energy_above_hull_meV_per_atom": 35, "magnetic_order": "antiferromagnetic"}, "notes_on_the_results": {"notes": ["Within 1.5 eV of the Fermi level the density of states, per eV and atom and averaged over about 0.1 eV, is highest (0.71) at +0.95 eV. Within 1.5 eV of the Fermi level it is lowest (0.080) at the lower end of that range.", "The remaining notes are on the crystal's structure and ground state.", "Only some starts reach its moments, and DFT often gives such a metal moments that the real one lacks, so this one's may not be real."]}, "run_times": {"this_property": ["Our DFT code, r²SCAN single point with density of states (12 atoms, 504 k-points, 3,146-point k-mesh for the density of states, spin-polarised): 36 s on 16 vCPUs (AMD EPYC)."]}}